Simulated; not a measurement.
{"formula": "LuAlO3", "space_group": "Pnma", "property": "lattice thermal conductivity", "of": {"temperature_K": 600}, "method": {"name": "the phonons' Boltzmann equation with three-phonon, four-phonon and isotope scattering, and wave-like tunnelling between branches, on forces from r²SCAN", "program": "The DFT code, phono3py 4.13 and FourPhonon 1.3, with our own scripts for the force constants", "known_error": "In our test of r²SCAN near 300 K on 44 crystals that are bonded in three dimensions, it lay typically 13% above single crystals' measured values and 50% above polycrystals', and one in ten was off by a factor of 2."}, "notes": ["The crystal is taken as perfectly ordered, and any mixing of its elements on one kind of site, as in a solid solution, would usually lower the conductivity, and greatly if their masses differ widely.", "The conductivity is a mean over directions, for the perfect lattice as it is at 0 K, whether or not that survives to this temperature.", "The force constants were fitted to the forces in 70 randomly displaced supercells, with Born charges found by perturbation theory with r²SCAN.", "The strongest bonds set the cubic forces' share, which says little of a loosely held atom.", "The carriers' medians are weighted by the heat that each mode carries, and that of the free path needn't be the product of the other two. These medians follow whichever modes still carry the heat, so more scattering can raise them.", "Branches are counted from the lowest at each wavevector.", "The phonons' mesh has 315 wavevectors, and a listed mode's share of the heat is that of all its equivalent wavevectors together. The modes nearest Γ also stand for the longer waves that the mesh misses, so their shares, and those of the lowest frequencies, depend on the mesh.", "Tunnelling between branches is in the conductivity, and is left out of the shares of the heat and of the medians.", "The grains' walls are taken to scatter every phonon. The values by axis within one grain have the bulk crystal's tunnelling.", "Wavevectors q are in the reciprocal axes of the conventional cell.", "The remaining notes are on the crystal's structure and ground state.", "The gap in r²SCAN is typically 20 to 30% too narrow, by our tests."], "caution": "The crystal's structure or ground state is in some doubt; see the notes after the results.", "structure": {"cell": {"a": 5.33, "b": 7.307, "c": 5.094}, "sites": [["Lu", "4c", 0.0632, 0.25, 0.484], ["Al", "4a", 0, 0, 0], ["O", "4c", 0.471, 0.25, 0.5971], ["O", "8d", 0.2007, 0.5504, 0.6992]], "relaxed_in": "r²SCAN", "starting_structure": "a calculated one from the Materials Project"}, "values": {"conductivity_W_per_m_K": 5.2, "conductivity_by_axis_W_per_m_K": {"a": 4.9, "b": 5.4, "c": 5.4}, "isotopically_pure_conductivity_W_per_m_K": 5.2, "conductivity_in_100_nm_grains_W_per_m_K": 3.9, "conductivity_by_axis_within_one_100_nm_grain_W_per_m_K": {"a": 3.7, "b": 4.2, "c": 3.9}, "frequency_below_which_heat_is_carried_in_100_nm_grains_cm-1": {"50%": 84, "90%": 457}, "percent_of_heat_by_the_lowest_three_branches_in_100_nm_grains": 63, "lattice_thermal_diffusivity_mm2_per_s": 1.4, "isochoric_heat_capacity_MJ_per_m3_K": 3.81, "heat_carriers": {"median_free_path_nm": 32, "median_speed_km_per_s": 3.2, "median_lifetime_ps": 8.5, "percent_of_heat_capacity_that_carries_half_the_heat": 0.51}, "frequency_below_which_heat_is_carried_cm-1": {"50%": 73, "90%": 380}, "percent_of_heat_by_frequency_cm-1": {"0 to 100": 73, "100 to 200": 8, "200 to 300": 4, "300 to 400": 6, "400 to 500": 4, "500 to 600": 3, "over 600": 2}, "percent_of_heat_by_branch": {"1": 20, "2": 28, "3": 25, "4": 2, "5": 1, "6": 1, "7 to 60": 23}, "modes_that_carry_the_most_heat": [{"branch": 3, "at": "q = (0, 0, 1/9)", "equivalent_wavevectors": 2, "frequency_cm-1": 49, "speed_km_per_s": 6.4, "lifetime_ps": 32, "percent_of_heat": 5.8}, {"branch": 3, "at": "q = (0, 1/5, 1/9)", "equivalent_wavevectors": 4, "frequency_cm-1": 76, "speed_km_per_s": 5.5, "lifetime_ps": 11, "percent_of_heat": 3.2}, {"branch": 2, "at": "q = (1/7, 0, 0)", "equivalent_wavevectors": 2, "frequency_cm-1": 40, "speed_km_per_s": 4.3, "lifetime_ps": 28, "percent_of_heat": 3.0}, {"branch": 3, "at": "q = (1/7, 1/5, 0)", "equivalent_wavevectors": 4, "frequency_cm-1": 84, "speed_km_per_s": 5.3, "lifetime_ps": 10, "percent_of_heat": 3.0}, {"branch": 2, "at": "q = (1/7, 0, 1/9)", "equivalent_wavevectors": 4, "frequency_cm-1": 49, "speed_km_per_s": 3.9, "lifetime_ps": 20, "percent_of_heat": 2.9}, {"branch": 3, "at": "q = (1/7, 0, 0)", "equivalent_wavevectors": 2, "frequency_cm-1": 56, "speed_km_per_s": 5.6, "lifetime_ps": 15, "percent_of_heat": 2.8}, {"branch": 2, "at": "q = (1/7, 1/5, 1/9)", "equivalent_wavevectors": 8, "frequency_cm-1": 55, "speed_km_per_s": 3.3, "lifetime_ps": 15, "percent_of_heat": 2.8}, {"branch": 3, "at": "q = (1/7, 1/5, 1/9)", "equivalent_wavevectors": 8, "frequency_cm-1": 93, "speed_km_per_s": 4.7, "lifetime_ps": 6.8, "percent_of_heat": 2.5}], "heat_capacity_weighted_anharmonic_linewidth_percent_of_frequency": 3.2, "cubic_forces_at_classical_thermal_displacements_percent_of_harmonic": 17, "four_phonon_percent_of_heat_carrying_phonons_scattering": 10, "tunnelling_percent_of_conductivity": 15}, "ground_state": {"method": "r²SCAN", "program": "dft", "energy_above_hull_meV_per_atom": 8, "magnetic_order": "none"}, "notes_on_the_results": {"notes": ["The conductivity would be 10% higher without four-phonon scattering, and unchanged in the relaxation-time approximation.", "Our own correction for the longest sound waves, which phono3py's mesh samples poorly, gives 15% of the conductivity.", "Tunnelling isn't calculated again for the mean values without four-phonon scattering, with one isotope of each element and in grains, but is held at 0.81 W/(m K).", "By the fitted force constants, the lowest optical mode at Γ is 97 cm⁻¹, moving the atoms mostly along b, with 94% of its kinetic energy on Lu; and the lowest mode of the waves that double the cell, at q = (0, 1/2, 0), is 82 cm⁻¹, moving the atoms mostly along c, with 83% of its kinetic energy on Lu and 11% on O.", "A separate calculation of its harmonic spectrum, by frozen waves, found no imaginary mode at its own wavevectors.", "The remaining notes are on the crystal's structure and ground state.", "Learned potentials relaxed some other structures of this formula and put them higher, and DFT didn't calculate them, so one may still be lower."]}, "run_times": {"this_property": ["Drawing of randomly displaced supercells: 2 s on 4 vCPUs (Intel Xeon).", "r²SCAN single point, 60 runs: from 9 s (60 atoms, 2×2×2 k-mesh) to 28 s (100 atoms, 2×2×2 k-mesh) on 16 vCPUs (AMD EPYC), summing to 18 min.", "r²SCAN single point, 14 runs: from 26 s to 35 s (both of those: 80 atoms, 4 k-points) on 4 vCPUs (AMD EPYC), summing to 7.3 min.", "r²SCAN DFPT permittivity and Born charges with their ground state (20 atoms, 54 k-points, further k-points of its own for the field's response): 44 s on 4 vCPUs (Intel Xeon Platinum 8259CL).", "phono3py and FourPhonon, phonon Boltzmann transport with three-phonon scattering and randomly sampled four-phonon processes, after a fit of force constants to given forces (20 atoms, 315 three-phonon q-points): 6.2 min on 16 vCPUs (Intel Xeon).", "Together these used 6.9 vCPU-hours."]}}